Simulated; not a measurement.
{"material": "amorphous Al₇₃Si₂₇ oxide", "family": "silicate glasses and oxynitrides", "design": {"base": "Al", "second": "Si", "second_percent": 27, "third": null, "third_percent": 0, "fourth": null, "fourth_percent": 0, "nitrogen": 0}, "nominal_atomic_percent": {"Al": 27.7, "O": 62.05, "Si": 10.25}, "method": "The learned potential PET-MAD-S 1.6 cooled 6 melts of about 101 atoms (starting temperature 3500 to 4100 K) at 77 to 90 K/ps, with its pressure corrected to DFT's, to 45% of their starting temperature, and then to 300 K in a few ps. r²SCAN+rVV10 then relaxed each glass's atoms and volume at 0 K. Springs kept the hot anions from pairing. So fast a quench leaves more disorder than a real glass has, and the composition may really crystallise or unmix. VASP then calculated the cells in r²SCAN+rVV10 at one k-point, without spin. A cell counts as relaxed if no force is over 0.15 eV/Å. A learned potential proposes how the ions follow a strain or a field, and directions in which it slides are pinned. That can leave one cell's modulus a fifth too high. The moduli are Voigt's averages, an upper bound. Neighbours are counted within 1.32 times the cation's usual distance to its three nearest anions, and their means are over the cations. The mean bond length averages each kind of bond's median. The formation energy is from the elements' crystals and molecules, whose runs had their own cutoff and k-meshes, with no correction. The electrons' responses are plain r²SCAN's. The spectrum is of independent electrons on a finer mesh, with the empty bands raised by HSE06's shift. Tauc's line is fitted where α is 30,000 to 200,000 per cm, and no gap is given where it ends well below the cells' lowest transitions. The index is at 633 nm, from ε∞ in a finite field, with that spectrum's dispersion.", "check_against_measurements": {"summary": "Against measurements on dense films and bulk glasses of oxides and oxynitrides, this method's mean error, and its root-mean-square error in a change, were: density 1% low and 5% (45 cases); Young's modulus 18% low and 21% (29 cases); index 1% high and 3% (34 cases); dielectric constant κ 3% low and 37% (76 cases); Tauc gap 13% low and 23% (31 cases, and 1 with no value). Over amorphous materials of all sorts, they were 1% high and 2% for 50 bond lengths, and 1% high and 13% for 53 coordination numbers. No formation energy or thermal conductivity was compared.", "properties": {"density": {"bar": "met", "least_change_taken_as_resolved": "12%"}, "Young's modulus": {"bar": "missed, with an error in a change of 21% (23% among films), against a bar of 11% and 64% for predicting no change", "least_change_taken_as_resolved": "26%"}, "refractive index": {"bar": "missed, with an error in a change of 4.1% among films, against a bar of 3.5% and 19% for predicting no change", "least_change_taken_as_resolved": "7%"}, "dielectric constant κ": {"bar": "missed, with an error in a change of 37% (45% among films), against a bar of 15% and 90% for predicting no change", "least_change_taken_as_resolved": "57%"}, "Tauc gap": {"bar": "missed, with an error in a change of 23%, against a bar of 9% and 39% for predicting no change", "least_change_taken_as_resolved": "26%"}, "mean bond length": {"bar": "missed, with an error in a change of 2.7% among films, against a bar of 2% and 22% for predicting no change", "least_change_taken_as_resolved": "4%"}, "mean coordination number": {"bar": "missed, with an error in a change of 13% (15% among films), against a bar of 10% and 69% for predicting no change", "least_change_taken_as_resolved": "17%"}}}, "density_g_per_cm3": {"mean": 2.919, "standard_error": 0.044, "cells": 6}, "youngs_modulus_gpa": {"mean": 128.48, "standard_error": 3.948, "cells": 6}, "refractive_index": {"mean": 1.625, "standard_error": 0.009, "cells": 4}, "static_dielectric_constant": {"mean": 7.145, "standard_error": 0.22, "cells": 4}, "tauc_gap_ev": {"mean": 5.889, "standard_error": 0.067, "cells": 4}, "mean_coordination": {"mean": 4.409, "standard_error": 0.036, "cells": 6}, "mean_bond_length_angstrom": {"mean": 1.768, "standard_error": 0.003, "cells": 6}, "formation_energy_ev_per_atom": {"mean": -3.121, "standard_error": 0.005, "cells": 6}, "reuss_lower_bound_on_youngs_modulus_gpa": 120.576, "neighbours": {"Al": {"O": {"number": 4.548, "median_distance_angstrom": 1.812}}, "O": {"Al": {"number": 2.032, "median_distance_angstrom": 1.812}, "Si": {"number": 0.665, "median_distance_angstrom": 1.631}}, "Si": {"O": {"number": 4.032, "median_distance_angstrom": 1.631}}}, "spectrum": {"note": "Near and below the gap it includes the defect states that so fast a quench leaves.", "photon_energy_ev": [4.9, 5.4, 5.9, 6.4, 6.9, 7.4, 7.9, 8.4, 8.9], "epsilon_2": [0.0, 0.002, 0.018, 0.058, 0.149, 0.294, 0.453, 0.665, 0.848]}, "notes_on_the_results": {"remarks": ["HSE06's highest filled and lowest empty levels at Γ, which may be a defect's, lie 5.95, 5.45, 5.58, 5.11 eV apart in the cells. It puts the six levels on each side of the gap 1.16 eV further apart, on average, than r²SCAN does.", "Tauc's line is fitted to the cells' mean r²SCAN spectrum of independent electrons, raised by that much, where α is 30,000 to 200,000 cm⁻¹. α first reaches 10,000 cm⁻¹ at 6.40 eV and 100,000 cm⁻¹ at 8.00 eV.", "The cells' own indices are 1.650, 1.622, 1.617, 1.611, and those cells' mean density is 2.938 g/cm³."]}, "run_times": ["melt and quench on the learned potential PET-MAD-S 1.6 (with VASP's single points, to correct its pressure), 6 runs (100 to 103 atoms): 4,038 to 7,303 s each on 4 vCPUs (AMD EPYC, Intel Xeon).", "r²SCAN+rVV10 relaxation in VASP, 6 runs (100 to 103 atoms): 165 to 391 s each on 16 vCPUs (AMD EPYC, Intel Xeon).", "r²SCAN response to a field in VASP, 4 runs (100 to 103 atoms): 762 to 1,053 s each on 16 vCPUs (AMD EPYC).", "r²SCAN response to a field in VASP (again, by damped steps, as the Born charges had missed their sum rule) (100 atoms): 676 s on 16 vCPUs (Intel Xeon).", "r²SCAN+rVV10 force constants in VASP, 4 runs (100 to 103 atoms): 346 to 678 s each on 16 vCPUs (AMD EPYC, Intel Xeon).", "r²SCAN+rVV10 elastic constants in VASP, 6 runs (100 to 103 atoms): 517 to 899 s each on 16 vCPUs (AMD EPYC, Intel Xeon).", "HSE06 levels in VASP, 4 runs (100 to 103 atoms): 101 to 207 s each on 16 vCPUs (AMD EPYC, Intel Xeon).", "r²SCAN optical spectrum in VASP, 4 runs (100 to 103 atoms): 263 to 502 s each on 16 vCPUs (AMD EPYC, Intel Xeon)."]}